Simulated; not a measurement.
{"formula": "Ca2PbF8", "space_group": "C2/m", "property": "relaxed structure and formation energy", "method": {"name": "r²SCAN", "program": "dft", "known_error": "On oxides and halides in our tests, it missed measured formation enthalpies by 0.07 eV per atom and volumes by 1% on average. Its competing phases and elements may have used any of our builds. Put on one zero, their energies agreed within 0.13 meV per atom in nine of ten, but about one magnetic run in fifty ended in another state."}, "notes": ["A learned potential took the relaxation's first steps, and DFT finished it. No distortion of lower symmetry was looked for, except any that an order of spins or orbitals brings, so the crystal may be unstable against one.", "The values with spin–orbit coupling rest on a further run, with no atom moved. All the others leave it out. In our tests on four compounds of Pb, formation energies lay 0.12 eV per atom below measured enthalpies on average without the coupling, and 0.03 below with it.", "The hull is built from a list of measured and predicted phases of these elements, in the same method. Most of those were relaxed by a learned potential and then loosely by DFT, which in a few left the potential's cell as it was.", "Without spin–orbit coupling, which lowers free atoms of Tl, Pb, Bi and Po, the cohesive energy is too high.", "A label such as F1 counts that element's sites, in the structure's order.", "The formation energy is relative to fcc Ca, fcc Pb and F₂ molecules.", "Our list of phases has no other structure of this formula, so none was compared.", "The gap of a halide in r²SCAN is typically 25 to 35% too narrow, by our tests."], "structure": {"cell": {"a": 9.858, "b": 7.436, "c": 4.537, "beta": 108.37}, "sites": [["Ca", "4i", 0.3464, 0, 0.6422], ["Pb", "2a", 0, 0, 0], ["F", "4i", 0.1272, 0, 0.7239], ["F", "4i", 0.4133, 0, 0.1946], ["F", "8j", 0.144, 0.1916, 0.2586]], "relaxed_in": "r²SCAN", "before_relaxation": {"source": "a calculated one from the Alexandria database", "space_group": "C2/m", "cell": {"a": 10.003, "b": 7.561, "c": 4.605, "beta": 107.85}, "sites": [["Ca", "4i", 0.3487, 0, 0.6483], ["Pb", "2a", 0, 0, 0], ["F", "4i", 0.1289, 0, 0.7261], ["F", "4i", 0.4141, 0, 0.1979], ["F", "8j", 0.1418, 0.1925, 0.2584]]}}, "values": {"formation_energy_eV_per_atom": -3.258, "energy_above_hull_meV_per_atom": 30, "cohesive_energy_eV_per_atom": 4.53, "band_gap_eV": 3.4, "gap_is_direct": true, "least_direct_gap_eV": 3.4, "density_g_per_cm3": 4.62, "volume_Å3_per_atom": 14.35, "magnetic_order": "none", "formation_energy_with_spin_orbit_eV_per_atom": -3.231, "band_gap_with_spin_orbit_eV": 3.42, "least_direct_gap_with_spin_orbit_eV": 3.42, "dimensions_of_bonding": 3, "is_polar": false, "nearest_neighbours_Å": {"Pb–F": 2.03, "Ca–F": 2.25}, "neighbours": {"Ca": "8 F at 2.25 to 2.62 Å [distorted CaF₈ triangular dodecahedron]", "Pb": "6 F (2 at 2.03 and 4 at 2.09 Å) [PbF₆ octahedron, angles 85 to 95°]", "F1": "1 Pb at 2.03 Å and 1 Ca at 2.30 Å", "F2": "3 Ca (1 at 2.25, 1 at 2.32 and 1 at 2.38 Å)", "F3": "1 Pb at 2.09 Å and 2 Ca at 2.33 and 2.62 Å"}, "shortest_distances_of_other_pairs_Å": {"Ca–Ca": 3.65, "Ca–Pb": 3.73}, "lowest_mixture_of_other_formulas": [{"formula": "Ca5Pb3F22", "space_group": "P2_12_12", "share_of_atoms": 0.909, "formation_energy_eV_per_atom": -3.192, "structure_is_by_analogy": true}, {"formula": "CaF2", "space_group": "Fm-3m", "share_of_atoms": 0.091, "formation_energy_eV_per_atom": -4.245, "structure_is_from": "the Materials Project"}], "energy_above_that_mixture_meV_per_atom": 30}, "notes_on_the_results": {"notes": ["Through its 8 F, Ca shares edges with 4 Ca and 1 Pb, and corners with 2 Ca and 3 Pb. Through its 6 F, Pb shares edges with 2 Ca, and corners with 6 Ca.", "The relaxed crystal is itself among the listed phases, one from Alexandria.", "No moments survive from a start with parallel spins.", "The band gap is direct, at Γ."]}, "run_times": {"relaxation_and_ground_state": ["The learned potential PET-MAD, first guess at the structure, which DFT may not use (11 atoms): 11 s on 4 vCPUs (AMD EPYC).", "r²SCAN single point, 3 runs (11 atoms): from 6 s (36 k-points) to 19 s (256 k-points) on 4 vCPUs (Intel Xeon), summing to 34 s.", "r²SCAN relaxation (11 atoms, 60 k-points, 5 steps): 9 s on 4 vCPUs (Intel Xeon 6975P-C).", "r²SCAN single point with band energies, 2 runs (11 atoms, 60 k-points): 8 s (bands at 5 k-points) and 19 s (bands at 117 k-points) on 4 vCPUs (Intel Xeon).", "r²SCAN+SOC single point with band energies (11 atoms, 36 k-points, bands at 11 k-points): 9 s on 16 vCPUs (Intel Xeon).", "Together these used 7.8 vCPU-minutes."]}}